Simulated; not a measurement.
{"formula": "Rb3FeO3", "space_group": "C2/m", "property": "magnetic ground state among collinear orders", "method": {"name": "r²SCAN+U (U = 2.5 eV on Fe)", "program": "dft", "known_error": "On oxides and halides with a U in our tests, it told rightly whether a magnet has a net moment or is an antiferromagnet in 158 of 184, missed measured ordered moments by 0.3 μB on average, and gave an order to 10 of 11 that really have none. Its competing phases and elements may have used one too. Put on one zero, their energies agreed within 0.13 meV per atom in nine of ten, but about one magnetic run in fifty ended in another state."}, "notes": ["The moments are spins alone, and a site's is that within a sphere whose radius is about 0.4 of its atom's shortest bond.", "A label such as O2 counts that element's sites, in the structure's order.", "In our tests on oxides, the gap in r²SCAN with a U missed measured ones by 0.5 eV on average, and was about as often too wide as too narrow."], "caution": "Some of these results are doubtful; see the notes after them.", "values": {"magnetic_order": "antiferromagnetic", "kind_of_order_is_decided_in_this_method": true, "net_moment_μB_per_formula_unit": 0.0, "site_moments_μB": {"Fe": [3.66, -3.66], "O2": [0.21, -0.21]}, "list_of_orders": [{"order": "spins opposed in all of the Fe–Fe pairs at 2.81 Å, all at 5.76 Å, all at 5.89 Å and none at 6.30 Å", "energy_meV_per_magnetic_atom": -40}, {"order": "the ground state's order (spins opposed in all of the Fe–Fe pairs at 2.81 Å, all at 5.76 Å, all at 5.89 Å and all at 6.30 Å)", "energy_meV_per_magnetic_atom": -40}, {"order": "spins opposed in all of the Fe–Fe pairs at 2.81 Å, none at 5.76 Å, none at 5.89 Å and half at 6.30 Å", "energy_meV_per_magnetic_atom": -40}, {"order": "spins opposed in all of the Fe–Fe pairs at 2.81 Å, all at 5.76 Å, none at 5.89 Å and none at 6.30 Å", "energy_meV_per_magnetic_atom": -40}, {"order": "parallel spins", "energy_meV_per_magnetic_atom": 0}]}, "structure": {"cell": {"a": 7.442, "b": 11.499, "c": 6.794, "beta": 103.62}, "sites": [["Rb", "4g", 0, 0.1899, 0], ["Rb", "4h", 0, 0.2632, 0.5], ["Rb", "4i", 0.3725, 0, 0.1524], ["Fe", "4i", 0.1643, 0, 0.6449], ["O", "4i", 0.0965, 0, 0.3481], ["O", "8j", 0.2144, 0.3672, 0.2351]], "relaxed_in": "r²SCAN+U (U = 2.5 eV on Fe)", "starting_structure": "a calculated one from the Materials Project"}, "ground_state": {"method": "r²SCAN+U", "program": "dft", "energy_above_hull_meV_per_atom": 0}, "notes_on_the_results": {"notes": ["By their coarse meshes of k-points, the list's energies can be several meV off.", "Spins are opposed in all of the Fe–Fe pairs at 2.75 Å. The spins form alternating (110) layers, 2.0 to 4.1 Å apart.", "This is the lowest state found from 13 collinear starts. The list's distances and energies, per Fe, are from rougher runs with fewer k-points, on the structure relaxed from parallel spins. With the two compared states relaxed and with the full k-points, this state lies 45 meV per Fe below parallel spins. The order that is lowest in the list has no final run to set against this one, so the pattern of the opposed spins is in doubt. The list leaves out further states, from −40 up."]}}